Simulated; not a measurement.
{"formula": "CaBr2·4H2O", "space_group": "P-1", "property": "spin–orbit splittings at the band edges", "method": {"name": "r²SCAN with spin–orbit coupling", "program": "dft", "known_error": "In our tests on 11 semiconductors with no atom heavier than tellurium, r²SCAN's split-off energies were typically 5% under the measured ones (in Carrier and Wei, arXiv:cond-mat/0403409), while its gaps are usually too narrow, and its spin splittings have had only one test against measurement (Sakano et al., arXiv:1205.3005)."}, "notes": ["The bands, and so the gap, were made self-consistent with spin–orbit coupling, with no atom moved.", "The crystal has an inversion, which with time reversal keeps every level twofold, so no band's spins are split.", "The remaining notes are on the crystal's structure and ground state.", "The gap in r²SCAN+rVV10 is typically 20 to 30% too narrow, by our tests."], "structure": {"cell": {"a": 6.371, "b": 6.756, "c": 8.461, "alpha": 94.75, "beta": 95.11, "gamma": 109.59}, "sites": [["Ca", "2i", 0.0013, 0.3839, 0.2499], ["O", "2i", 0.174, 0.6773, 0.4784], ["O", "2i", 0.2192, 0.977, 0.778], ["O", "2i", 0.2589, 0.2777, 0.0859], ["O", "2i", 0.3018, 0.4857, 0.7859], ["H", "2i", 0.1753, 0.8118, 0.4435], ["H", "2i", 0.2173, 0.0465, 0.6816], ["H", "2i", 0.2414, 0.3044, 0.9747], ["H", "2i", 0.2369, 0.1271, 0.0825], ["H", "2i", 0.324, 0.4078, 0.6899], ["H", "2i", 0.3349, 0.7004, 0.5021], ["H", "2i", 0.3765, 0.0326, 0.8248], ["H", "2i", 0.4531, 0.578, 0.834], ["Br", "2i", 0.2448, 0.7672, 0.1007], ["Br", "2i", 0.2877, 0.2035, 0.4533]], "relaxed_in": "r²SCAN+rVV10", "starting_structure": "a guess, made by putting other elements into another crystal's structure, and relaxing or resizing it with learned potentials"}, "values": {"r²SCAN_gap_without_the_coupling_eV": 5.11, "r²SCAN_gap_with_the_coupling_eV": 5.04, "valence_top_at": "Γ", "conduction_bottom_at": "Γ", "valence_spin_splitting_meV": 0, "valence_spin_splitting_coefficient_α_eV_Å": 0, "conduction_spin_splitting_meV": 0, "conduction_spin_splitting_coefficient_α_eV_Å": 0}, "ground_state": {"method": "r²SCAN+rVV10", "program": "dft", "energy_above_hull_meV_per_atom": 0, "magnetic_order": "none"}, "notes_on_the_results": {"notes": ["Without the coupling, neither edge is a threefold level that lies clear of the other bands, so no split-off energy is given."]}, "run_times": {"this_property": ["r²SCAN single point, 2 runs (30 atoms): 5 s (36 k-points) and 14 s (120 k-points) on 16 vCPUs (Intel Xeon).", "r²SCAN single point with band energies, 2 runs (30 atoms, 36 k-points): 8 s (bands at 30 k-points) and 13 s (bands at 116 k-points) on 16 vCPUs (Intel Xeon).", "r²SCAN+SOC single point with band energies (30 atoms, 36 k-points, with a search for the band edges over many further k-points): 10 s on 16 vCPUs (AMD EPYC).", "Together these used 13 vCPU-minutes."]}}